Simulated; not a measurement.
{"formula": "BaCu2TiS4", "space_group": "I222", "property": "spin–orbit splittings at the band edges", "method": {"name": "r²SCAN with spin–orbit coupling", "program": "dft", "known_error": "In our tests on 11 semiconductors with no atom heavier than tellurium, r²SCAN's split-off energies were typically 5% under the measured ones (in Carrier and Wei, arXiv:cond-mat/0403409), while its gaps are usually too narrow, and its spin splittings have had only one test against measurement (Sakano et al., arXiv:1205.3005)."}, "notes": ["The bands, and so the gap, were made self-consistent with spin–orbit coupling, with no atom moved.", "Coordinates of k are in the reciprocal axes of the conventional cell.", "The remaining notes are on the crystal's structure and ground state.", "r²SCAN puts Cu's and Ag's filled d levels too high, so such a compound's gap is typically 0.6 to 1.1 eV too narrow, and can close."], "caution": "Some of these results are doubtful; see the notes after them.", "values": {"r²SCAN_gap_without_the_coupling_eV": 0.87, "r²SCAN_gap_with_the_coupling_eV": 0.87, "valence_top_at": "zone-boundary point k = (0, 0, 1)", "conduction_bottom_at": "zone-boundary point k = (0, 0, 1)", "valence_spin_splitting_meV": 0, "valence_spin_splitting_coefficient_α_eV_Å": 0.1, "conduction_spin_splitting_meV": 0, "conduction_spin_splitting_coefficient_α_eV_Å": "under 0.05"}, "structure": {"cell": {"a": 6.009, "b": 7.464, "c": 8.24}, "sites": [["Ba", "2a", 0, 0, 0], ["Cu", "4j", 0, 0.5, 0.1506], ["Ti", "2c", 0, 0, 0.5], ["S", "8k", 0.2117, 0.1751, 0.667]], "relaxed_in": "r²SCAN", "starting_structure": "a calculated one from the Alexandria database"}, "ground_state": {"method": "r²SCAN", "program": "dft", "energy_above_hull_meV_per_atom": 90, "magnetic_order": "none"}, "notes_on_the_results": {"notes": ["r²SCAN's gap with the coupling, 0.87 eV, is well under HSE06's with spin–orbit coupling, 1.70, which can make the spin splittings many times too large.", "Without the coupling, neither edge is a threefold level that lies clear of the other bands, so no split-off energy is given.", "Spins at the valence edge: the band's two branches lie within 1 meV of each other. Near the zone-boundary point k = (0, 0, 1) they part by 2αk, with a linear coefficient α of 0.10 eV Å along [0 1 0], 0.08 along [0 0 1], and next to nothing at right angles to both. The spins turn the opposite way to k as k goes round the point, in Dresselhaus's pattern. Their component along any one axis makes up at most 59% of their squared length, with each direction of k weighted by its splitting squared. Rashba's pattern makes up 0% of the spins' squared length, with the same weights.", "Spins at the conduction edge: the band's two branches lie within 1 meV of each other. Near the zone-boundary point k = (0, 0, 1) they have no splitting that is linear in k, or one with a coefficient under 0.05 eV Å. The fit gives about 0.032, which is too small to be resolved here.", "The remaining notes are on the crystal's structure and ground state.", "The crystal lies 90 meV per atom above another structure of this formula, one from our own calculations in space group Ama2."]}, "run_times": {"this_property": ["r²SCAN+SOC single point with band energies (8 atoms, 96 k-points, with a search for the band edges over many further k-points): 28 s on 16 vCPUs (AMD EPYC)."]}}